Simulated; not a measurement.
{"material": "amorphous ZnSnO₃", "defect": "interstitial F", "method": "These results are calculated by density functional theory, in the hybrid HSE06 unless a key names another functional. The film is modelled by 6 periodic cells, with no surface, which were chosen from 8 for a low energy and a wide gap. First the learned potential PET-MAD-S 1.6 quenched them from the melt at about 60 K/ps, with springs to keep hot anions from pairing. r²SCAN then aged each by keeping whichever of over 100 local disturbances lowered it, and r²SCAN+rVV10 relaxed it to zero stress. Plain r²SCAN then relaxed its atoms once more. Each site is a random hollow of a cell. The film only relaxes about the defect, and isn't melted or annealed with it, so an impurity that was there during growth may be bonded otherwise. The search can move the defect by a bond or more, and to another place at each charge. Our plane-wave PAW DFT code relaxed each charge at fixed volume and spin, first in r²SCAN (500 eV) from distorted starts and from the neighbouring charges' structures, and then in HSE06 (450 eV) from the best of those, at the k-point (¼, ¼, ¼), with Γ too for the band edges. Spin–orbit coupling and zero-point motion are left out. Charged cells have Kumagai and Oba's correction, and vertical levels that of Gake et al., both in our own code, with the film's dielectric constants from perturbation theory in r²SCAN, at Γ in one to three of its cells.", "known_error": "In our tests, mostly on vacancies, H and main-group guests in oxides and nitrides, a site's thermodynamic level in HSE06 moved by 0.05 eV in VASP at the same structures (root mean square), by 0.2 in a cell four times as large, and by 0.2 with 60% more starts, which moved a mean of six sites by 0.1. Most hardly moved, and a few by 1 eV or more. Those starts moved HSE06's vertical levels by 0.4 eV, and formation energies in both HSE06 and r²SCAN by 0.2, apart from two sites in Si₃N₄. Where we compared them, HSE06's gaps of such cells lay from about 1.5 eV under measured ones (SiO₂ and AlN) to about 1 over (Nb₂O₅), so whether a level near an edge is in a real film's gap isn't settled.", "check_against_measurements": "In HSE06, eleven vertical levels in amorphous oxides were 0.9 eV from measured absorption, photoemission and detrapping energies (root mean square), which misses our bar of 0.6, though an absorption also has the attraction that these leave out. The error in a change was 1.2 eV, against 2.1 for predicting none. HSE06's thermodynamic levels in two silicate glasses failed against redox potentials in melts: under 80% of pairs were in order, and changes were worse than predicting none. A melt compensates each charge and these cells don't, and the errors follow the defect's charge, by about 1 eV for each unit.", "definitions": "A level is the Fermi level at which two relaxed charges are equal in energy, whatever barrier lies between them. A vertical level keeps the atoms of its first charge, and has no attraction between electron and hole. Each method's edges are its own highest filled and lowest empty levels of the same cell with nothing added. They can be tail states, and they and the film's own traps can lie on the miscoordinated atoms that a fast quench leaves. U is the level at which a charge gains an electron less that at which it loses one. It is given only at sites where every carrier is on or beside the defect, so its mean needn't be the difference of the mean levels. A carrier counts as spread if under about half of it lies in a sphere of 15 atoms' volume. So small a cell can't hold a shallow, hydrogen-like state. A state with no unpaired electron is spin-restricted. Each method has its own state of each charge, which is the lowest that it found, except that one with a spread carrier has to be 0.7 eV lower to count, and one with a carrier trapped elsewhere 0.5 eV. Charges that weren't tried can be lower, as the film itself can trap further carriers. A bond is any contact within 0.45 Å of the covalent radii's sum that no third atom bridges at over 80°. Formation energies have the Fermi level at the method's own valence edge, and exchange atoms with F₂ molecules. They leave out what the glass itself gained, where undoing the defect shows a gain. An atom's spin or share is that in its Voronoi cell.", "charges_tried": ["0", "−1"], "site": "5 of 6", "place_angstrom": [8.5, 4.55, 5.41], "the_host_cells_atoms_by_number_of_bonds_in_r2scan": {"O": {"3": 44, "4": 19}, "Sn": {"5": 6, "6": 15}, "Zn": {"3": 1, "4": 15, "5": 5}}, "structure_before_relaxing_made_from_the_r2scan_host": {"lattice_angstrom": [[10.829, -0.054, -0.116], [-0.051, 10.991, 0.168], [-0.115, 0.17, 10.831]], "positions_angstrom": {"O1": [5.59, 1.34, 6.99], "O2": [10.02, 7.13, 3.83], "O3": [5.53, 1.42, 10.45], "O4": [0.97, 8.15, 5.74], "O5": [3.1, 6.61, 8.19], "O6": [7.96, 2.64, 5.92], "O7": [8.58, 5.85, 9.74], "O8": [3.0, 1.12, 8.79], "O9": [9.78, 3.94, 2.46], "O10": [4.75, 8.95, 3.37], "O11": [2.29, 5.01, 5.63], "O12": [2.45, 0.02, 1.31], "O13": [3.14, 5.42, 10.56], "O14": [0.18, 4.65, 10.52], "O15": [4.3, 9.68, 7.27], "O16": [6.32, 9.38, 0.71], "O17": [3.99, 10.98, 5.03], "O18": [1.65, 11.0, 6.86], "O19": [8.86, 8.48, 10.56], "O20": [10.04, 9.82, 4.89], "O21": [0.06, 1.63, 1.02], "O22": [8.53, 11.06, 10.57], "O23": [6.7, 10.26, 5.08], "O24": [7.37, 0.75, 2.51], "O25": [5.36, 3.75, 1.13], "O26": [0.18, 2.15, 6.53], "O27": [10.34, 6.23, 1.42], "O28": [4.1, 4.98, 3.24], "O29": [10.47, 1.85, 9.08], "O30": [9.43, 8.11, 7.89], "O31": [7.02, 9.9, 8.58], "O32": [8.67, 6.55, 5.96], "O33": [-0.08, 9.27, 1.86], "O34": [9.08, 0.14, 7.23], "O35": [9.76, 4.13, 7.56], "O36": [1.73, 3.93, 8.41], "O37": [1.72, 7.09, 3.13], "O38": [7.68, 6.02, 1.39], "O39": [1.74, 1.89, 4.02], "O40": [0.34, 10.25, 9.75], "O41": [8.08, 3.14, 0.38], "O42": [8.03, 9.15, 2.89], "O43": [6.97, 3.7, 3.3], "O44": [9.81, 1.39, 3.95], "O45": [5.64, 7.29, 9.68], "O46": [4.26, 2.4, 3.42], "O47": [1.15, 7.55, 10.08], "O48": [1.65, 4.16, 2.46], "O49": [5.39, 4.43, 5.74], "O50": [2.81, 2.67, 11.07], "O51": [6.69, 6.54, 3.9], "O52": [7.55, 2.42, 8.59], "O53": [7.12, 5.17, 7.52], "O54": [5.1, 3.88, 8.73], "O55": [4.78, 6.73, 1.62], "O56": [3.26, 2.58, 6.41], "O57": [4.83, 0.5, 1.97], "O58": [1.57, 10.34, 3.98], "O59": [0.53, 6.11, 7.54], "O60": [10.59, 4.4, 4.78], "O61": [3.67, 9.74, 10.33], "O62": [3.77, 7.46, 5.21], "O63": [6.07, 7.85, 6.53], "Sn64": [9.12, 9.78, 8.98], "Sn65": [6.37, 3.23, 7.13], "Sn66": [3.69, 0.75, 10.75], "Sn67": [3.3, 4.15, 1.37], "Sn68": [0.3, 5.53, 3.24], "Sn69": [3.69, 3.75, 4.83], "Sn70": [9.11, 6.01, 7.84], "Sn71": [0.68, 4.13, 6.64], "Sn72": [3.1, 0.59, 3.19], "Sn73": [9.31, 4.73, 0.6], "Sn74": [6.05, 5.35, 2.4], "Sn75": [2.3, 6.93, 6.41], "Sn76": [0.51, 0.6, 5.14], "Sn77": [6.04, 2.21, 2.37], "Sn78": [6.69, 6.14, 5.83], "Sn79": [0.55, 8.67, 3.74], "Sn80": [3.68, 0.59, 6.79], "Sn81": [4.95, 9.14, 5.39], "Sn82": [1.51, 5.75, 9.39], "Sn83": [6.21, 10.0, 2.59], "Sn84": [9.23, 2.17, 7.5], "Zn85": [6.58, 10.94, 10.15], "Zn86": [8.8, 9.61, 1.2], "Zn87": [7.02, 11.01, 6.89], "Zn88": [3.4, 3.05, 8.45], "Zn89": [4.63, 5.74, 9.18], "Zn90": [8.48, 10.83, 4.2], "Zn91": [3.67, 7.14, 3.21], "Zn92": [6.38, 3.17, 10.1], "Zn93": [0.3, 2.49, 2.72], "Zn94": [9.81, 8.19, 5.99], "Zn95": [5.59, 8.6, 8.3], "Zn96": [10.76, 7.73, 0.39], "Zn97": [8.34, 7.21, 2.96], "Zn98": [9.13, 1.87, 10.69], "Zn99": [0.98, 0.76, 8.34], "Zn100": [8.88, 3.23, 4.21], "Zn101": [0.57, 10.82, 0.89], "Zn102": [7.39, 7.23, 10.49], "Zn103": [1.99, 9.17, 9.72], "Zn104": [4.83, 8.13, 0.33], "Zn105": [0.9, 2.86, 10.41], "F106": [8.5, 4.55, 5.41]}}, "gap_in_hse06_ev": 2.44, "gap_in_r2scan_ev": 1.25, "levels": [{"charges": "0/−1", "above_valence_edge_in_hse06_ev": 0.95, "below_conduction_edge_in_hse06_ev": 1.49, "above_valence_edge_in_r2scan_ev": 0.2, "notes_on_hse06": ["Here the spin changes on the atoms beside the F, and hardly on the F itself."]}], "vertical_levels": [{"from_charge": "0", "to_charge": "−1", "above_valence_edge_in_hse06_ev": 2.38, "below_conduction_edge_in_hse06_ev": 0.06}], "states_in_hse06": [{"charge": "0", "unpaired_electrons": 1, "carriers": "on or beside the defect", "lowest_of_the_charges_tried_at_fermi_levels": "below 0.95 eV", "formation_energy_in_hse06_ev": -0.76, "formation_energy_in_r2scan_ev": -1.27, "bonds_of_the_added_F": "Zn at 2.02, Sn at 2.04 Å", "atoms_with_most_spin": [{"atom": "O32", "spin": 0.76, "from_the_added_atom_angstrom": 2.4, "bonds": "Zn at 2.03, Sn at 2.09, Sn at 2.21 Å"}, {"atom": "O30", "spin": 0.16, "from_the_added_atom_angstrom": 4.5, "bonds": "Zn at 1.89, Sn at 2.04, Sn at 2.17 Å"}], "unpaired_electrons_tried_in_either_method": [1], "starts": {"HSE06": 1, "r²SCAN": 14}, "largest_force_ev_per_angstrom": 0.036, "relaxed_positions_of_atoms_that_moved_over_0.15_angstrom": {"O3": [5.54, 1.47, 10.59], "O6": [7.91, 2.4, 5.96], "O11": [2.42, 5.01, 5.72], "O32": [8.72, 6.96, 6.09], "O43": [6.87, 3.62, 3.18], "O51": [6.55, 6.64, 3.84], "O60": [10.85, 4.32, 4.71], "Sn77": [5.96, 2.17, 2.21], "Zn94": [10.05, 8.49, 6.28], "Zn100": [8.74, 3.18, 4.15], "F106": [8.25, 4.98, 4.92]}}, {"charge": "−1", "unpaired_electrons": 0, "lowest_of_the_charges_tried_at_fermi_levels": "above 0.95 eV", "formation_energy_in_hse06_ev": 0.19, "formation_energy_in_r2scan_ev": -1.06, "correction_included_in_hse06_ev": 0.08, "bonds_of_the_added_F": "Zn at 1.95, Sn at 2.05 Å", "unpaired_electrons_tried_in_either_method": [0], "starts": {"HSE06": 1, "r²SCAN": 9}, "largest_force_ev_per_angstrom": 0.013, "relaxed_positions_of_atoms_that_moved_over_0.15_angstrom": {"O3": [5.61, 1.52, 10.58], "O6": [7.87, 2.28, 5.96], "O11": [2.46, 5.02, 5.78], "O24": [7.49, 0.67, 2.32], "O25": [5.33, 3.86, 0.98], "O30": [9.67, 8.12, 8.13], "O32": [8.65, 6.9, 6.18], "O35": [9.74, 4.12, 7.4], "O41": [7.96, 3.04, 0.43], "O43": [6.79, 3.5, 3.12], "O46": [3.88, 2.6, 3.12], "O48": [1.56, 4.18, 2.33], "O60": [10.91, 4.34, 4.69], "O62": [3.67, 7.59, 5.16], "O63": [5.98, 7.73, 6.43], "Sn67": [3.31, 4.0, 1.46], "Sn77": [6.31, 2.16, 1.76], "Sn78": [6.86, 6.09, 5.72], "Zn92": [6.41, 3.32, 9.92], "Zn94": [9.92, 8.36, 6.23], "Zn95": [5.7, 8.55, 8.19], "Zn100": [8.61, 3.04, 4.1], "F106": [8.19, 4.79, 4.84]}}]}